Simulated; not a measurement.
{"formula": "K5GaO4", "space_group": "Pmmn", "property": "refractive index and optical absorption", "method": {"name": "r²SCAN by independent particles, moved to HSE06's gap, without excitons, local fields, phonons or spin–orbit coupling", "program": "dft", "known_error": "In our tests on 54 crystals with direct gaps over 1.2 eV, it missed the refractive index measured below the gap by 3% on average, while Abbe numbers were about a quarter too high, and absorption near the edge was often only half the measured."}, "notes": ["The onsets share the error of HSE06's gap. In our tests on 31 oxides and halides of Zn, Cd, Ga, In, Ge, Sn or Sb, HSE06's gap was nearly always narrower than the measured one, by 0.55 eV on average.", "The remaining notes are on the crystal's structure and ground state.", "The gap in r²SCAN is typically 20 to 30% too narrow, by our tests."], "values": {"refractive_index_at_long_wavelengths": 1.65, "electronic_permittivity": 2.73, "refractive_index_at_589_nm": 1.69, "refractive_index_at_589_nm_by_polarisation": {"along a": 1.69, "along b": 1.7, "along c": 1.67}, "birefringence_at_long_wavelengths": 0.028, "birefringence_at_589_nm": 0.032, "abbe_number": 23, "onset_of_direct_absorption_at_1_per_μm_eV": 3.78, "onset_above_band_gap_eV": 0.33, "onset_of_direct_absorption_at_10_per_μm_eV": 4.28, "direct_absorption_at_589_nm_per_μm": 0, "efficiency_of_an_ideal_solar_cell_0.5_μm_thick_by_direct_absorption_percent": 0.3}, "structure": {"origin_choice": 2, "cell": {"a": 7.704, "b": 8.143, "c": 6.21}, "sites": [["K", "2a", 0.25, 0.25, 0.1477], ["K", "8g", 0.0143, 0.5598, 0.2639], ["Ga", "2b", 0.25, 0.75, 0.7888], ["O", "4e", 0.25, 0.5542, 0.9559], ["O", "4f", 0.5433, 0.25, 0.377]], "relaxed_in": "r²SCAN", "starting_structure": "a calculated one from the Alexandria database"}, "ground_state": {"method": "r²SCAN", "program": "dft", "energy_above_hull_meV_per_atom": 56, "magnetic_order": "none"}, "notes_on_the_results": {"notes": ["Every transition is moved up by 1.03 eV, which makes the least direct gap 3.45 eV, as in HSE06. That is also its band gap.", "The transition across r²SCAN's least direct gap, at Γ, is forbidden or nearly so: its Kane energy 2|p|²/m is under 0.01 eV. The first transition at that point whose mean Kane energy is 1 eV or more lies 0.33 eV higher.", "Direct absorption that is under 1 per μm, but can still matter in a thick piece, begins at the least direct gap of 3.45 eV.", "The polarisations' onsets lie close together: their spread, from where one reaches 1 per μm to where all do, is 0.03 eV.", "Up to 10 eV, the mean ε₂, smoothed by 0.1 eV, has peaks of 1.1 at 5.0 eV, 2.1 at 7.0 eV and 2.0 at 8.2 eV.", "The remaining notes are on the crystal's structure and ground state.", "The crystal lies 56 meV per atom above another structure of this formula, one built by analogy with a form of Rb₅GaO₄, in space group Pbca."]}, "run_times": {"this_property": ["HSE06 single point with band energies (20 atoms, 36 k-points, bands at 7 k-points): 36 s on 16 vCPUs (Intel Xeon).", "r²SCAN single point with independent-particle optics (20 atoms, 48 k-points, 24-point k-mesh for the optics, 158 bands, k·p interpolation between the k-points): 1.7 min on 4 vCPUs (Intel Xeon).", "r²SCAN single point with independent-particle optics (20 atoms, 48 k-points, 1 k-point for the optics, 32 empty bands): 53 s on 4 vCPUs (Intel Xeon).", "Together these used 20 vCPU-minutes."]}}